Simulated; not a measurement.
{"formula": "Sr2InHfO6", "space_group": "P2_1/c", "property": "phonon spectrum", "method": {"name": "harmonic phonons by finite displacements in r²SCAN", "program": "The DFT code for the forces and phonopy 4.13 for the interpolation, with our own scripts for the force constants and sums", "known_error": "In our tests on crystals that r²SCAN makes magnetic metals, the highest optical frequency at Γ, without any longitudinal shift, was typically 4% from the measured one and at worst 19% (12 crystals), but it gave a stable ferromagnet (hcp Co) a large imaginary mode in two programs."}, "notes": ["The force constants are from frozen waves at 8 distinct wavevectors, on a superlattice that is at least 11 Å across.", "The electrons are smeared by 0.15 eV, which weakens any anomaly that comes from the Fermi surface.", "The sums over the modes are given whether or not the crystal survives to each temperature, and leave out anharmonicity, thermal expansion, the electrons' part and the spins' part.", "The k-points can move a metal's low modes far: in our tests a denser mesh raised one by half in one metal, and made a large imaginary one real in another.", "The spectrum is that of this magnetic state, and weak moments that the real metal lacks could hide an instability.", "An instability that the Fermi surface causes between the calculated wavevectors could be missed, as could a weak one to a uniform strain.", "The Debye temperature is that of a Debye spectrum with the same mean frequency, and can lie far from the usual one, which rests on the sound waves.", "The dispersion's lines are in the reciprocal axes of the conventional cell, and run from Γ up to the wave that doubles the primitive cell. A point with * is interpolated, which is least sure for the lowest branches, and can make a real mode imaginary.", "Wavevectors q are in the reciprocal axes of the conventional cell.", "The values leave out spin–orbit coupling.", "The remaining notes are on the crystal's structure and ground state.", "r²SCAN can give a metal moments that are too large, or that the real one lacks, and can choose the wrong order."], "caution": "Some of these results are doubtful; see the notes after them.", "structure": {"cell": {"a": 5.795, "b": 5.851, "c": 10.043, "beta": 125.16}, "sites": [["Sr", "4e", 0.2408, 0.0356, 0.749], ["In", "2a", 0, 0, 0], ["Hf", "2d", 0.5, 0, 0.5], ["O", "4e", 0.178, 0.2085, 0.4609], ["O", "4e", 0.2512, 0.7184, 0.4585], ["O", "4e", 0.3312, 0.0215, 0.2547]], "relaxed_in": "r²SCAN", "starting_structure": "a calculated one from the Alexandria database"}, "values": {"has_imaginary_modes": false, "highest_frequency_cm-1": 731, "optical_frequencies_at_gamma_cm-1": [77, 88, 96, 97, 99, 104, 111, 114, 115, 120, 124, 124, 133, 135, 139, 141, 143, 145, 146, 152, 160, 167, 180, 183, 198, 203, 209, 215, 216, 240, 240, 248, 261, 272, 280, 285, 289, 302, 303, 315, 331, 361, 369, 376, 405, 519, 520, 523, 531, 531, 538, 542, 546, 552, 593, 671, 731], "frequencies_at_zone_boundary_cm-1": {"q = (0, 0, 1/2)": [54, 54, 56, 56, 90, 90, 98, 98, 105, 105, 115, 115, 121, 121, 126, 126, 132, 132, 144, 144, 155, 155, 168, 168, 175, 175, 177, 177, 196, 196, 205, 205, 231, 231, 259, 259, 281, 281, 285, 285, 294, 294, 336, 336, 354, 354, 390, 390, 487, 487, 520, 520, 535, 535, 547, 547, 588, 588, 706, 706], "q = (1/2, 1/2, 1/2)": [59, 59, 74, 74, 89, 89, 98, 98, 104, 104, 105, 105, 112, 112, 118, 118, 122, 122, 160, 160, 164, 164, 170, 170, 182, 182, 206, 206, 217, 217, 231, 231, 244, 244, 248, 248, 286, 286, 291, 291, 303, 303, 311, 311, 337, 337, 406, 406, 521, 521, 526, 526, 538, 538, 541, 541, 592, 592, 672, 672], "q = (1/2, 0, 0)": [63, 72, 74, 76, 83, 85, 87, 93, 98, 100, 105, 120, 126, 127, 132, 136, 136, 143, 145, 149, 151, 152, 161, 164, 165, 171, 180, 184, 184, 193, 203, 215, 240, 253, 266, 270, 272, 282, 302, 305, 305, 309, 331, 339, 345, 346, 369, 377, 458, 462, 470, 470, 568, 571, 574, 579, 581, 582, 682, 683], "q = (0, 1/2, 1/2)": [67, 67, 77, 77, 77, 77, 94, 94, 99, 99, 115, 115, 126, 126, 136, 136, 149, 149, 151, 151, 152, 152, 167, 167, 171, 171, 187, 187, 191, 191, 212, 212, 240, 240, 263, 263, 284, 284, 306, 306, 311, 311, 332, 332, 343, 343, 362, 362, 465, 465, 471, 471, 572, 572, 574, 574, 576, 576, 680, 680], "q = (1/2, 0, 1/2)": [69, 69, 72, 72, 85, 85, 93, 93, 99, 99, 109, 109, 120, 120, 126, 126, 137, 137, 148, 148, 157, 157, 167, 167, 170, 170, 180, 180, 192, 192, 224, 224, 227, 227, 261, 261, 275, 275, 298, 298, 308, 308, 319, 319, 355, 355, 388, 388, 462, 462, 507, 507, 539, 539, 571, 571, 594, 594, 686, 686], "q = (1/2, 1/2, 0)": [72, 72, 78, 78, 83, 83, 86, 86, 94, 94, 100, 100, 120, 120, 121, 121, 147, 147, 160, 160, 168, 168, 172, 172, 175, 175, 181, 181, 217, 217, 226, 226, 234, 234, 255, 255, 279, 279, 293, 293, 303, 303, 304, 304, 373, 373, 382, 382, 480, 480, 531, 531, 535, 535, 554, 554, 606, 606, 664, 664], "q = (0, 1/2, 0)": [75, 75, 75, 75, 88, 88, 90, 90, 96, 96, 112, 112, 120, 120, 132, 132, 138, 138, 157, 157, 164, 164, 168, 168, 172, 172, 179, 179, 193, 193, 225, 225, 238, 238, 249, 249, 270, 270, 292, 292, 310, 310, 336, 336, 352, 352, 372, 372, 470, 470, 499, 499, 540, 540, 574, 574, 588, 588, 683, 683]}, "dispersion_cm-1": {"(ζ, 0, 0)": {"ζ = 0": [0, 0, 0, 77, 88, 96, 97, 99, 104, 111, 114, 115, 120, 124, 124, 133, 135, 139, 141, 143, 145, 146, 153, 160, 167, 180, 183, 198, 203, 209, 215, 216, 240, 240, 248, 261, 272, 280, 285, 289, 302, 303, 315, 331, 361, 369, 376, 405, 519, 520, 523, 531, 531, 538, 542, 546, 552, 593, 671, 731], "ζ = 1/4*": [44, 52, 75, 76, 85, 93, 97, 98, 102, 105, 112, 114, 116, 124, 124, 128, 129, 136, 146, 150, 153, 156, 164, 165, 169, 172, 174, 192, 192, 202, 206, 213, 234, 246, 257, 268, 271, 273, 289, 292, 308, 313, 313, 335, 358, 365, 381, 385, 482, 484, 490, 497, 549, 556, 562, 564, 568, 601, 676, 711], "ζ = 1/2": [63, 72, 74, 76, 83, 85, 87, 93, 98, 100, 105, 120, 126, 127, 132, 136, 136, 143, 145, 149, 151, 152, 161, 164, 165, 171, 180, 184, 184, 193, 203, 215, 240, 253, 266, 270, 272, 282, 302, 305, 305, 309, 331, 339, 345, 346, 369, 377, 458, 462, 470, 470, 568, 571, 574, 579, 581, 582, 682, 683]}, "(0, ζ, 0)": {"ζ = 0": [0, 0, 0, 77, 88, 96, 97, 99, 104, 111, 114, 115, 120, 124, 124, 133, 135, 139, 141, 143, 145, 146, 153, 160, 167, 180, 183, 198, 203, 209, 215, 216, 240, 240, 248, 261, 272, 280, 285, 289, 302, 303, 315, 331, 361, 369, 376, 405, 519, 520, 523, 531, 531, 538, 542, 546, 552, 593, 671, 731], "ζ = 1/4*": [42, 43, 68, 83, 84, 91, 92, 97, 102, 107, 109, 114, 118, 122, 126, 128, 130, 140, 149, 152, 154, 159, 164, 164, 167, 177, 178, 189, 200, 206, 221, 222, 228, 238, 250, 261, 273, 274, 284, 292, 296, 299, 328, 343, 361, 364, 369, 389, 486, 492, 506, 516, 534, 544, 560, 564, 567, 602, 666, 716], "ζ = 1/2": [75, 75, 75, 75, 88, 88, 90, 90, 96, 96, 112, 112, 120, 120, 132, 132, 138, 138, 157, 157, 164, 164, 168, 168, 172, 172, 179, 179, 193, 193, 225, 225, 238, 238, 249, 249, 270, 270, 292, 292, 310, 310, 336, 336, 352, 352, 372, 372, 470, 470, 499, 499, 540, 540, 574, 574, 588, 588, 683, 683]}, "(0, 0, ζ)": {"ζ = 0": [0, 0, 0, 77, 88, 96, 97, 99, 104, 111, 114, 115, 120, 124, 124, 133, 135, 139, 141, 143, 145, 146, 153, 160, 167, 180, 183, 198, 203, 209, 215, 216, 240, 240, 248, 261, 272, 280, 285, 289, 302, 303, 315, 331, 361, 369, 376, 405, 519, 520, 523, 531, 531, 538, 542, 546, 552, 593, 671, 731], "ζ = 1/4*": [29, 30, 55, 72, 77, 95, 99, 102, 104, 108, 112, 120, 121, 121, 127, 128, 131, 132, 143, 146, 149, 150, 158, 160, 170, 179, 179, 197, 199, 202, 206, 215, 226, 236, 256, 263, 279, 282, 285, 285, 289, 316, 320, 327, 356, 369, 376, 401, 499, 508, 519, 520, 533, 537, 544, 550, 568, 595, 683, 724], "ζ = 1/2": [54, 54, 56, 56, 90, 90, 98, 98, 105, 105, 115, 115, 121, 121, 126, 126, 132, 132, 144, 144, 155, 155, 168, 168, 175, 175, 177, 177, 196, 196, 205, 205, 231, 231, 259, 259, 281, 281, 285, 285, 294, 294, 336, 336, 354, 354, 390, 390, 487, 487, 520, 520, 535, 535, 547, 547, 588, 588, 706, 706]}}, "density_of_states": {"bin_width_cm-1": 40, "percent_of_modes": [0, 6, 15, 14, 13, 7, 7, 8, 5, 4, 0, 2, 4, 5, 5, 1, 2, 2, 0]}, "mean_frequency_cm-1": 265, "mean_frequency_by_element_cm-1": {"Sr": 120, "In": 171, "Hf": 127, "O": 352}, "debye_temperature_of_the_mean_frequency_K": 509, "widest_gap_cm-1": 58, "branch_groups": [{"branches": 48, "range_cm-1": [0, 406], "kinetic_energy_percent": {"O": 50, "Sr": 25, "Hf": 12, "In": 12}}, {"branches": 10, "range_cm-1": [458, 606], "kinetic_energy_percent": {"O": 98}}, {"branches": 2, "range_cm-1": [664, 731], "kinetic_energy_percent": {"O": 100}}], "zero_point_energy_meV_per_atom": 49.3, "vibrational_free_energy_meV_per_atom": {"50 K": 49, "100 K": 46, "200 K": 33, "298 K": 10, "600 K": -100, "1000 K": -302}, "vibrational_entropy_J_per_K_mol_atoms": {"50 K": 2.3, "100 K": 7.9, "200 K": 18.3, "298 K": 26.2, "600 K": 42.1, "1000 K": 54.5}, "isochoric_heat_capacity_J_per_K_mol_atoms": {"50 K": 5.0, "100 K": 11.6, "200 K": 18.3, "298 K": 21.2, "600 K": 23.8, "1000 K": 24.5}, "isochoric_specific_heat_at_298_K_J_per_g_K": 0.375, "mean_on_site_force_constant_N_per_m": {"Sr": 85, "In": 240, "Hf": 217, "O": 143}, "rms_displacement_along_one_axis_at_298_K_Å": {"Sr": 0.092, "In": 0.065, "Hf": 0.069, "O": 0.101}, "rms_displacement_along_one_axis_at_0_K_Å": {"Sr": 0.043, "In": 0.032, "Hf": 0.03, "O": 0.063}, "rms_displacement_by_axis_at_298_K_Å": {"Sr": {"a": 0.092, "b": 0.093, "c": 0.092}, "In": {"a": 0.067, "b": 0.065, "c": 0.064}, "Hf": {"a": 0.07, "b": 0.068, "c": 0.069}, "O": {"a": 0.098, "b": 0.103, "c": 0.101}}}, "ground_state": {"method": "r²SCAN", "program": "dft", "energy_above_hull_meV_per_atom": 106, "magnetic_order": "ferromagnetic"}, "notes_on_the_results": {"notes": ["The zone's boundary is listed only where a wave doubles the cell. The softest mode there has 37% of its kinetic energy on Hf, 30% on Sr, 17% on In and 16% on O, and moves the atoms mostly along a.", "It's calculated as a metal, without LO–TO splitting, so if the real crystal has a gap, the top of each band of modes may be too low.", "The forces are those of its calculated ferromagnetic order at 0 K.", "The remaining notes are on the crystal's structure and ground state.", "The crystal's carriers and moments are those of holes in its anions' p bands. A functional without exact exchange spreads such holes too far, and so can a hybrid on the same symmetric structure. A real crystal would probably trap them, on single anions or in bonds between two, and not be a magnetic metal."]}, "run_times": {"this_property": ["r²SCAN single point, 145 runs (spin-polarised): from 31 s (20 atoms, 192 k-points) to 7.3 min (40 atoms, 96 k-points) on 16 vCPUs, summing to 6.8 h.", "phonopy, phonon spectrum and thermal properties from given force constants (20 atoms): 3 s on 4 vCPUs (AMD EPYC).", "phonopy, phonon density of states from given force constants (20 atoms): 2 s on 4 vCPUs (AMD EPYC).", "phonopy, phonon dispersion from given force constants (20 atoms): 2 s on 4 vCPUs (AMD EPYC).", "Together these used 109 vCPU-hours."]}}